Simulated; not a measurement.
{"material": "amorphous Sb₃₄Ge₁₅Se₅₁", "nominal_atomic_percent": {"Ge": 15.0, "Sb": 34.0, "Se": 51.0}, "how_its_cells_were_made": "A learned potential (a NEP) cooled 6 melts of about 100 atoms (starting temperature 1200 K) at 0.7 K/ps, under 0.3 GPa, and another, PET-MAD, annealed them. VASP, in r²SCAN+rVV10 without spin, then relaxed each glass's atoms and volume at 0 K. The melts were cooled under a load, which was chosen to bring six trial glasses near their measured densities. So fast a quench leaves more disorder than a real glass has, and the composition may really crystallise or unmix.", "cell": "Number 4 of 6. One cell's values scatter about the glass's.", "atoms_in_the_cell": {"Ge": 15, "Sb": 34, "Se": 51}, "structure": {"method": "A learned potential's quench, last relaxed in r²SCAN+rVV10 by our DFT code.", "cubic_cell_side_angstrom": 14.442, "positions_angstrom": {"Ge": [[2.89, 12.58, 6.94], [9.25, 4.39, 3.97], [2.07, 9.53, 9.39], [0.96, 11.2, 6.31], [9.38, 1.5, 9.77], [5.62, 9.02, 1.43], [1.77, 2.83, 3.07], [1.8, 12.19, 13.09], [9.2, 12.12, 7.44], [3.75, 6.24, 2.35], [7.1, 12.1, 2.23], [12.44, 3.11, 3.19], [10.87, 7.8, 13.65], [14.42, 5.48, 5.42], [9.95, 8.94, 7.25]], "Sb": [[0.83, 12.75, 10.66], [4.57, 0.48, 10.37], [4.21, 3.87, 12.83], [7.98, 2.22, 6.95], [6.15, 5.71, 5.13], [11.41, 14.4, 8.68], [6.32, 2.67, 11.2], [7.91, 12.34, 11.15], [12.55, 11.45, 3.96], [9.65, 4.07, 12.49], [5.33, 14.38, 4.05], [2.92, 0.06, 13.98], [12.63, 13.47, 11.64], [7.41, 9.57, 13.86], [6.14, 10.13, 8.0], [5.19, 6.68, 13.11], [0.26, 6.9, 12.08], [12.02, 11.74, 13.9], [13.18, 8.28, 7.77], [1.35, 8.9, 0.55], [0.99, 4.34, 9.4], [6.23, 5.1, 8.02], [10.97, 0.88, 0.51], [2.97, 7.59, 11.12], [3.0, 7.94, 4.26], [14.34, 0.14, 6.21], [0.47, 0.39, 1.1], [7.02, 1.23, 13.64], [3.27, 10.06, 2.37], [11.47, 3.76, 0.35], [5.57, 13.34, 12.56], [8.09, 8.44, 10.79], [11.95, 7.49, 3.11], [1.48, 8.63, 6.95]], "Se": [[11.13, 2.9, 10.77], [9.28, 4.48, 1.6], [12.1, 9.34, 5.35], [2.27, 1.02, 11.62], [3.35, 5.4, 9.73], [0.08, 11.72, 0.29], [1.87, 5.52, 6.75], [8.74, 4.48, 7.94], [13.16, 0.95, 13.34], [7.92, 13.66, 3.77], [8.45, 10.51, 5.92], [8.34, 11.88, 0.19], [0.75, 11.54, 3.94], [13.78, 6.38, 9.68], [5.85, 9.79, 10.62], [13.59, 12.35, 7.37], [5.48, 2.59, 7.52], [12.42, 6.05, 6.55], [10.98, 3.38, 5.2], [0.65, 3.05, 1.02], [10.68, 6.39, 11.74], [13.06, 1.73, 7.85], [8.59, 6.58, 4.69], [3.55, 11.49, 9.08], [7.3, 3.1, 4.44], [12.54, 6.75, 0.51], [10.43, 10.8, 8.95], [5.01, 13.2, 1.75], [7.72, 7.88, 8.24], [6.9, 9.96, 3.22], [4.84, 12.27, 5.61], [2.25, 0.56, 3.37], [0.51, 4.36, 12.08], [10.26, 13.9, 6.34], [12.43, 9.78, 1.96], [11.53, 9.72, 12.37], [2.35, 6.39, 0.41], [14.44, 3.08, 4.82], [7.22, 12.94, 8.64], [5.14, 8.21, 5.73], [2.25, 0.37, 7.39], [5.16, 2.61, 0.48], [3.71, 4.11, 3.5], [0.07, 10.2, 10.5], [9.36, 14.41, 11.76], [9.03, 8.01, 0.69], [7.06, 6.15, 11.44], [2.99, 10.06, 13.2], [0.01, 6.65, 3.34], [12.07, 0.67, 2.85], [6.03, 6.57, 1.6]]}}, "density": {"method": "The volume that VASP's r²SCAN+rVV10 gave after the learned potential's quench.", "known_error": "It was about 4% under the measured density in 32 chalcogenide glasses and films.", "g_per_cm3": 5.1}, "thermal_conductivity": {"method": "Calculated by the harmonic theory of Allen and Feldman, in r²SCAN+rVV10 without spin, by our plane-wave PAW DFT code. That relaxed the cell's atoms again at its volume, to 0.003 eV/Å, and found its force constants by perturbation theory, at 300 eV and Γ. They were interpolated to 4×4×4 wavevectors. The long-ranged forces of the Born charges are left out in this cell, where the filled and empty levels at that k-point, which may be a defect's, lie within 0.5 eV, and the levels there are smeared by 0.05 eV. A mode's diffusivity sums its couplings to the others by the heat flux, and we gave that sum's delta function a Gaussian's standard deviation of 0.35 meV, which is four spacings of the lower half of the modes. The modes have Bose–Einstein statistics, and the structure is frozen at every temperature. Anharmonicity, the long free paths of sound waves, any electrons' heat and a film's interfaces are left out.", "known_error": "It usually reads low, and it failed its check on changes. For about 35 chalcogenide glasses and films at room temperature, it gave a median of about 0.75 of the measured value, and 0.6 to 1.15 for eight in ten. Most bulk selenides read about 0.7, as did Ge₂Sb₂Te₅, the best-measured film, while one laboratory's films and two Te-rich glasses mostly read high. It followed the changes among bulk Ge–Ga–Se glasses, but among like tellurides it did worse than assuming none. Other temperatures are unchecked, and many such glasses soften or crystallise below 600 K.", "at_300_k_w_per_m_k": 0.14, "along_x_y_and_z_at_300_k_w_per_m_k": [0.132, 0.145, 0.143], "by_temperature_w_per_m_k": {"100 K": 0.13, "150 K": 0.136, "200 K": 0.138, "250 K": 0.14, "300 K": 0.14, "400 K": 0.141, "500 K": 0.141, "600 K": 0.141}}, "run_times": ["r²SCAN+rVV10 relaxation, perturbation theory and Allen–Feldman sums in our DFT code (100 atoms): 872 s on 16 vCPUs (AMD EPYC)."]}